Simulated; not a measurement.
{"material": "amorphous SiO₂/largely crystalline HfO₂ with an oxide layer of B", "family": "dipole layers between amorphous silica and largely crystalline hafnia", "design": {"dopant": "B", "codopant": null, "share": 50}, "added_cations_1e14_per_cm2": {"B": 7.26}, "method": "Learned potentials made this structure. NEP89 quenched the two films, and PET-MAD relaxed them, and then, with every mass set to 25 u, melted the middle of the stack at 5000 K, held it at 3200 K for 4.5 ps, cooled it to 1400 K in 9 ps and then to 100 K, and relaxed it. r²SCAN at 500 eV (PAW, Γ point, dipole correction) then relaxed it for up to 12 steps, towards 0.12 eV/Å. Atoms tagged 0 stayed where the potentials put them, and those tagged 2 moved as one body. A threshold shift is the vacuum step of a blank, which is the same stack with a layer of HfO₂, less this stack's.", "check_against_measurements": "This method missed its check: for six elements, differences between mean shifts were 0.32 V off, where 0.25 was allowed and predicting no change gives 0.44. That supports a large change's direction, and not its size. The other quantities are unchecked. No measured shift was compared for B.", "limits": "There is no silicon channel, gate metal or fixed charge, and the layer was put at the interface by hand. The potentials have no explicit long-range electrostatics. PET-MAD's energies favour large dipoles more than r²SCAN's do, so it probably exaggerates differences between layers. The slab's free faces can set its gap.", "note": "This is one small glass. Its step scatters by about 0.8 V from glass to glass, so only the mean of many is a prediction. A state's shares are as the DFT code divides it among the atoms, and another division would give other shares.", "caution": "Some of these results are doubtful; see the notes after them.", "zero_of_the_shifts": "The blank only adds HfO₂ to HfO₂, which should shift nothing, yet its vacuum step lies 0.26 ± 0.05 V from that of the stack with no layer, for an unknown cause. So the zero of these shifts is unsure by about that much, and those from the blank were mostly more negative than the measured ones. This layer's mean shift is negative from the blank and positive from the stack with no layer, so the calculation doesn't show which way it moves a threshold.", "threshold_shift_of_all_cells_V": {"mean": -0.07, "standard_error": 0.08, "cells": 127, "mean_from_the_stack_with_no_layer": 0.189}, "r2SCAN": {"vacuum_step_hafnia_less_silica_eV": -1.906, "slab_gap_eV": 4.432, "highest_filled_state_shares": {"O": 0.96, "Si": 0.0, "Hf": 0.02, "B": 0.02}, "lowest_empty_state_shares": {"O": 0.39, "Si": 0.0, "Hf": 0.6, "B": 0.0}, "threshold_shift_V": 0.93, "largest_force_left_eV_per_angstrom": 0.113, "dopants": {"B": {"effective_coordination_number": 3.07, "oxygen_bond_angstrom": 1.389, "share_of_its_oxygens_on_Si": 0.09, "share_of_its_oxygens_on_Hf": 0.82}}, "Si_O_Si_bridges": 45, "oxygens_on_one_Si": 6, "O_O_bonds": 0}, "structure_from_the_learned_potentials": {"cell_angstrom": [10.5, 10.5, 29.0], "elements": "O O O O O O Si O Si Si Si O O O O O Si Si Si O O O O O O Si Si Si O O O Si O O O O Si O O O O Si O O O O Si Si O O Si Si O O Si O O O O O Si Si Si Si O O O Si O O O Si O O Hf O O Hf O Hf O O O Hf O Hf O O O O Hf O Hf Hf Hf Hf O O O O O O Hf O O O Hf O Hf O O O O Hf O O Hf Hf O O O Hf O O Hf O Hf O O O Hf Hf O O O Hf Hf O O O O Hf O O O O O B O O B B O B O B O O B B O O B O", "tags": "10111001101101000101001001100010000101111001000010001111001111100101010121112212222122111221211121121122211112112222121221122112211122122111222111111111111111111111", "positions_angstrom": [[7.59, 2.571, 10.089], [5.072, 6.774, 6.787], [5.968, 5.506, 9.768], [7.668, 4.361, 11.865], [0.39, 8.066, 12.147], [7.881, 7.636, 6.45], [1.552, 8.604, 6.792], [5.477, 7.952, 10.826], [4.405, 5.083, 9.957], [4.148, 9.952, 6.625], [8.078, 0.099, 11.983], [3.941, 5.949, 11.231], [2.979, 3.093, 6.694], [3.095, 2.062, 12.483], [3.766, 5.393, 8.517], [9.77, 1.144, 8.882], [4.413, 2.364, 6.926], [4.318, 7.4, 11.809], [8.202, 1.289, 9.285], [3.952, 3.654, 10.562], [1.189, 4.68, 8.276], [5.832, 3.13, 6.618], [1.691, 10.431, 12.458], [2.469, 7.542, 7.657], [9.342, 5.638, 5.728], [1.543, 7.002, 11.756], [3.17, 0.486, 12.164], [9.357, 4.074, 6.175], [6.7, 7.83, 8.641], [0.802, 9.751, 7.656], [1.232, 6.43, 10.251], [0.252, 5.694, 9.137], [4.373, 0.968, 6.077], [9.897, 6.681, 8.136], [2.63, 5.498, 6.194], [7.921, 6.824, 10.815], [3.447, 0.871, 9.079], [7.885, 1.646, 12.474], [0.592, 9.811, 10.191], [5.665, 2.802, 12.194], [9.351, 5.891, 12.81], [7.42, 2.819, 6.897], [1.883, 1.278, 8.895], [3.741, 4.304, 13.331], [0.444, 3.66, 6.087], [4.423, 2.023, 8.514], [1.805, 4.212, 6.819], [0.62, 0.262, 8.895], [7.098, 9.634, 12.798], [3.784, 10.035, 8.217], [9.432, 7.019, 6.596], [6.34, 7.835, 7.064], [2.837, 8.035, 11.708], [9.684, 4.991, 10.177], [6.544, 7.027, 10.015], [1.709, 5.899, 12.968], [8.34, 2.939, 5.489], [7.462, 1.465, 7.831], [4.902, 7.472, 13.303], [3.691, 0.423, 10.616], [4.114, 3.247, 12.151], [8.708, 5.508, 11.38], [2.43, 4.92, 14.068], [3.541, 6.37, 7.242], [8.438, 3.956, 7.573], [7.874, 0.059, 10.329], [2.795, 9.296, 5.919], [7.189, 2.849, 11.648], [5.598, 9.187, 6.5], [9.604, 10.276, 12.34], [0.24, 7.899, 6.053], [0.46, 9.64, 11.795], [7.869, 3.213, 21.492], [8.759, 3.21, 17.764], [2.613, 6.79, 19.406], [9.26, 8.752, 19.779], [7.868, 10.214, 21.493], [4.03, 1.459, 21.99], [6.456, 1.65, 19.592], [1.365, 6.708, 23.085], [7.913, 1.461, 23.45], [10.397, 6.71, 21.691], [10.396, 3.21, 21.693], [7.65, 3.285, 19.488], [2.66, 4.959, 23.461], [1.365, 3.208, 23.085], [10.386, 4.723, 16.032], [3.852, 8.413, 19.81], [8.38, 8.815, 16.993], [7.912, 4.96, 23.448], [6.62, 3.208, 23.079], [0.948, 6.326, 18.522], [9.282, 4.959, 21.977], [2.876, 3.266, 18.984], [10.179, 5.01, 18.104], [7.493, 10.269, 19.36], [0.219, 1.459, 23.506], [3.507, 4.999, 19.883], [5.545, 8.986, 15.906], [5.473, 1.458, 23.511], [8.612, 3.469, 14.529], [4.017, 1.295, 19.804], [1.366, 10.208, 23.086], [0.218, 4.96, 23.507], [2.619, 6.712, 21.504], [6.45, 4.814, 19.446], [8.339, 2.167, 15.876], [8.987, 5.01, 19.809], [2.488, 10.133, 19.233], [10.395, 10.208, 21.694], [6.148, 6.649, 17.514], [1.221, 8.483, 19.839], [5.143, 10.208, 21.698], [6.619, 6.707, 23.079], [2.66, 1.462, 23.462], [5.472, 8.457, 23.51], [4.958, 8.535, 17.713], [9.283, 1.459, 21.978], [1.938, 1.475, 18.482], [2.618, 3.213, 21.502], [7.87, 6.712, 21.492], [7.374, 6.545, 19.297], [2.914, 5.754, 15.386], [2.66, 8.461, 23.459], [4.032, 8.458, 21.988], [9.376, 7.198, 15.545], [5.58, 9.184, 13.957], [5.472, 4.958, 23.51], [7.912, 8.46, 23.447], [9.104, 1.519, 19.865], [8.843, 5.452, 14.651], [10.435, 1.701, 18.273], [0.218, 8.457, 23.507], [5.143, 3.208, 21.698], [7.051, 5.635, 15.532], [6.62, 10.207, 23.08], [9.283, 8.458, 21.977], [6.455, 2.412, 16.372], [4.753, 2.513, 18.001], [6.613, 8.433, 19.288], [5.144, 6.708, 21.696], [4.03, 4.958, 21.989], [2.618, 10.215, 21.503], [3.51, 6.688, 17.522], [4.219, 10.307, 13.178], [3.188, 9.461, 17.591], [8.758, 6.614, 17.763], [0.517, 3.534, 15.584], [2.718, 4.402, 17.346], [0.356, 10.167, 18.636], [0.05, 9.064, 19.41], [5.19, 1.302, 18.914], [5.59, 0.011, 18.366], [8.844, 7.548, 16.699], [0.106, 2.327, 16.187], [6.207, 5.604, 16.586], [8.516, 0.518, 17.62], [5.39, 4.501, 16.849], [8.445, 10.102, 16.537], [5.532, 3.152, 17.005], [8.376, 0.184, 15.337], [1.435, 3.686, 14.587], [3.083, 5.594, 16.748], [0.732, 3.5, 18.939]]}, "structure_after_r2SCAN": {"cell_angstrom": [10.5, 10.5, 29.0], "elements": "O O O O O O Si O Si Si Si O O O O O Si Si Si O O O O O O Si Si Si O O O Si O O O O Si O O O O Si O O O O Si Si O O Si Si O O Si O O O O O Si Si Si Si O O O Si O O O Si O O Hf O O Hf O Hf O O O Hf O Hf O O O O Hf O Hf Hf Hf Hf O O O O O O Hf O O O Hf O Hf O O O O Hf O O Hf Hf O O O Hf O O Hf O Hf O O O Hf Hf O O O Hf Hf O O O O Hf O O O O O B O O B B O B O B O O B B O O B O", "tags": "10111001101101000101001001100010000101111001000010001111001111100101010121112212222122111221211121121122211112112222121221122112211122122111222111111111111111111111", "positions_angstrom": [[7.661, 2.607, 10.08], [5.072, 6.774, 6.787], [6.004, 5.539, 9.781], [7.746, 4.421, 11.871], [0.482, 8.183, 12.2], [7.881, 7.636, 6.45], [1.552, 8.604, 6.792], [5.564, 8.013, 10.839], [4.44, 5.131, 9.937], [4.148, 9.952, 6.625], [8.172, 0.177, 11.984], [3.926, 6.06, 11.134], [2.979, 3.093, 6.694], [3.179, 2.196, 12.511], [3.766, 5.393, 8.517], [9.77, 1.144, 8.882], [4.413, 2.364, 6.926], [4.323, 7.495, 11.731], [8.202, 1.289, 9.285], [4.037, 3.707, 10.555], [1.189, 4.68, 8.276], [5.832, 3.13, 6.618], [1.764, 10.558, 12.466], [2.469, 7.542, 7.657], [9.342, 5.638, 5.728], [1.588, 7.128, 11.689], [3.234, 0.622, 12.171], [9.357, 4.074, 6.175], [6.7, 7.83, 8.641], [0.802, 9.751, 7.656], [1.18, 6.495, 10.241], [0.252, 5.694, 9.137], [4.373, 0.968, 6.077], [9.897, 6.681, 8.136], [2.63, 5.498, 6.194], [7.992, 6.852, 10.754], [3.447, 0.871, 9.079], [7.977, 1.722, 12.487], [0.653, 9.825, 10.195], [5.762, 2.811, 12.162], [9.553, 6.023, 12.615], [7.42, 2.819, 6.897], [1.883, 1.278, 8.895], [4.01, 4.488, 13.239], [0.444, 3.66, 6.087], [4.423, 2.023, 8.514], [1.805, 4.212, 6.819], [0.62, 0.262, 8.895], [7.235, 9.66, 12.78], [3.784, 10.035, 8.217], [9.432, 7.019, 6.596], [6.34, 7.835, 7.064], [2.871, 8.171, 11.541], [9.697, 4.927, 10.115], [6.586, 7.053, 10.018], [1.878, 6.056, 12.902], [8.34, 2.939, 5.489], [7.462, 1.465, 7.831], [4.849, 7.554, 13.249], [3.726, 0.504, 10.624], [4.242, 3.326, 12.133], [8.772, 5.533, 11.301], [2.731, 5.166, 13.964], [3.541, 6.37, 7.242], [8.438, 3.956, 7.573], [7.879, 0.091, 10.352], [2.795, 9.296, 5.919], [7.28, 2.906, 11.632], [5.598, 9.187, 6.5], [9.706, 10.412, 12.308], [0.24, 7.899, 6.053], [0.551, 9.741, 11.802], [8.267, 3.637, 21.256], [9.084, 3.602, 17.537], [2.988, 7.192, 19.176], [9.657, 9.16, 19.543], [8.266, 10.638, 21.257], [4.428, 1.883, 21.754], [6.833, 2.068, 19.369], [1.762, 7.132, 22.849], [8.31, 1.885, 23.214], [10.794, 7.134, 21.455], [10.794, 3.634, 21.457], [8.0, 3.721, 19.26], [3.057, 5.383, 23.225], [1.763, 3.632, 22.849], [10.754, 5.04, 15.839], [4.247, 8.816, 19.584], [8.804, 9.171, 16.752], [8.31, 5.384, 23.212], [7.017, 3.632, 22.843], [1.334, 6.708, 18.3], [9.68, 5.383, 21.741], [3.242, 3.664, 18.792], [10.565, 5.393, 17.883], [7.887, 10.703, 19.136], [0.616, 1.882, 23.269], [3.888, 5.412, 19.661], [5.885, 9.276, 15.734], [5.87, 1.882, 23.275], [9.04, 3.801, 14.365], [4.407, 1.691, 19.576], [1.763, 10.632, 22.849], [0.616, 5.384, 23.271], [3.016, 7.136, 21.268], [6.836, 5.266, 19.265], [8.646, 2.493, 15.668], [9.376, 5.419, 19.579], [2.87, 10.546, 18.998], [10.793, 10.632, 21.458], [6.544, 7.048, 17.324], [1.612, 8.882, 19.599], [5.541, 10.632, 21.462], [7.017, 7.131, 22.842], [3.057, 1.886, 23.226], [5.87, 8.881, 23.274], [5.343, 8.924, 17.561], [9.68, 1.883, 21.742], [2.313, 1.882, 18.26], [3.015, 3.637, 21.266], [8.268, 7.136, 21.256], [7.794, 6.975, 19.069], [3.238, 6.09, 15.204], [3.058, 8.885, 23.223], [4.429, 8.882, 21.752], [9.808, 7.551, 15.298], [5.655, 9.248, 13.821], [5.87, 5.382, 23.274], [8.309, 8.884, 23.211], [9.468, 1.915, 19.634], [9.191, 5.786, 14.5], [10.804, 2.081, 18.052], [0.616, 8.881, 23.271], [5.541, 3.632, 21.462], [7.389, 6.034, 15.318], [7.017, 10.631, 22.844], [9.681, 8.882, 21.741], [6.76, 2.814, 16.093], [5.129, 2.919, 17.792], [7.022, 8.859, 19.086], [5.541, 7.132, 21.46], [4.428, 5.382, 21.753], [3.015, 10.638, 21.267], [3.892, 7.083, 17.297], [4.312, 10.44, 13.147], [3.584, 9.872, 17.378], [9.154, 6.977, 17.509], [0.833, 3.818, 15.423], [3.088, 4.795, 17.176], [0.749, 10.562, 18.391], [0.444, 9.463, 19.164], [5.573, 1.715, 18.678], [5.989, 0.429, 18.129], [9.265, 7.91, 16.447], [0.404, 2.626, 16.015], [6.567, 6.008, 16.393], [8.901, 0.884, 17.382], [5.749, 4.912, 16.659], [8.832, 10.451, 16.294], [5.875, 3.555, 16.775], [8.742, 0.526, 15.101], [1.807, 3.905, 14.499], [3.449, 5.974, 16.557], [1.091, 3.879, 18.729]]}, "notes_on_the_results": {"known_limit": "The melt's height was fixed by an assumed volume for each oxide, mostly near its crystal's, so the added thickness largely repeats that input, and says little about which volumes suit a glass. Also, the blank's own HfO₂ opens about two Si–O–Si bridges a cell, and leaves about four more oxygens on one Si, so a gain in bridges against the blank needn't mean that a layer makes any. "}, "run_times": ["melt and quench of 2 cells with the learned potential PET-MAD, 64 runs (164 atoms): 2,351 to 4,803 s each on 4 vCPUs (AMD EPYC, Intel Xeon).", "r²SCAN relaxation, 128 runs (164 atoms): 96 to 655 s each on 16 vCPUs (AMD EPYC, Intel Xeon).", "HSE06 single point, 4 runs (164 atoms): 414 to 902 s each on 16 vCPUs (AMD EPYC, Intel Xeon)."]}